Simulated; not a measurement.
{"formula": "Zn4TeSe2S", "space_group": "I-42m", "property": "effective masses", "method": {"name": "r²SCAN without spin–orbit coupling or phonons, as the bare bands' conductivity masses, averaged over each edge's carriers at 300 K", "program": "The DFT code and BoltzTraP2 26.3.1", "known_error": "In our tests against HSE06 with spin–orbit coupling, r²SCAN's mean masses were 8% off for the electrons of 12 semiconductors and 13% off for the holes of nine, which were mostly too light."}, "notes": ["A carrier's mass is the harmonic mean over directions.", "The distance to the next band is the least at one k-point, among the states within 0.1 eV of the edge.", "Spin–orbit coupling on its heavy atoms can change the masses markedly.", "The remaining notes are on the crystal's structure and ground state.", "The gap in r²SCAN is typically 20 to 30% too narrow, by our tests.", "With spin–orbit coupling a gap in r²SCAN is usually too narrow, so it needn't be nearer the real one than the gap without."], "structure": {"cell": {"a": 5.71, "c": 11.393}, "sites": [["Zn", "8i", 0.2302, 0.2302, 0.3737], ["Te", "2a", 0, 0, 0], ["Se", "4d", 0, 0.5, 0.25], ["S", "2b", 0, 0, 0.5]], "relaxed_in": "r²SCAN", "starting_structure": "a calculated one from the Alexandria database"}, "values": {"electron_mass_mₑ": 0.15, "electron_masses_by_direction_mₑ": {"in the ab plane": 0.15, "along c": 0.14}, "electron_density_of_states_mass_mₑ": 0.14, "effective_density_of_conduction_states_at_300_K_per_cm3": 1.3e+18, "conduction_bottom_at": "Γ", "distance_to_the_next_conduction_band_eV": 1.23, "hole_mass_mₑ": 0.68, "hole_masses_by_direction_mₑ": {"in the ab plane": 0.75, "along c": 0.58}, "hole_density_of_states_mass_mₑ": 0.82, "effective_density_of_valence_states_at_300_K_per_cm3": 1.9e+19, "valence_top_at": "Γ", "distance_to_the_next_valence_band_eV": 0.01}, "ground_state": {"method": "r²SCAN", "program": "dft", "energy_above_hull_meV_per_atom": 21, "magnetic_order": "none"}, "run_times": {"this_property": ["r²SCAN single point with band energies, 2 runs (8 atoms, 75 k-points): 9 s (bands at 38 k-points) and 21 s (bands at 133 k-points) on 4 vCPUs (AMD EPYC).", "r²SCAN single point with band energies, 4 runs (8 atoms, 75 k-points): from 10 s (bands at 256 k-points) to 34 s (bands at 320 k-points) on 16 vCPUs, summing to 92 s.", "BoltzTraP2, band interpolation and Boltzmann transport (8 atoms, 4 bands, 609 irreducible k-points): 14 s on 4 vCPUs (Intel Xeon).", "Together these used 27 vCPU-minutes."]}}